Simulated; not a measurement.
{"formula": "LaNi5", "space_group": "P6/mmm", "property": "relaxed structure and ground state", "method": {"name": "revPBE", "program": "dft", "in_general": "The crystal is relaxed with density functional theory in a plane-wave PAW code, using revPBE, a GGA functional, with spin. DFT starts from a learned potential's guess (PET-MAD or PET-OMat) where that lies near the starting structure, and from the starting structure too where the guess goes far. A few collinear magnetic orders are tried wherever a moment survives, and the relaxation keeps the starting symmetry unless such an order lowers it. All this is at 0 K, for perfectly ordered crystals, without zero-point energy, spin–orbit coupling, a Hubbard U or long-range dispersion forces."}, "structure": {"cell": {"a": 5.039, "c": 4.012}, "sites": [["La", "1a", 0, 0, 0], ["Ni", "2c", "1/3", "2/3", 0], ["Ni", "3g", 0.5, 0, 0.5]], "relaxed_in": "revPBE", "starting_structure": "a measured one from the Crystallography Open Database", "before_relaxation": {"space_group": "P6/mmm", "cell": {"a": 5.013, "c": 3.987}, "sites": [["La", "1a", 0, 0, 0], ["Ni", "2c", "1/3", "2/3", 0], ["Ni", "3g", 0.5, 0, 0.5]]}}, "values": {"volume_Å3_per_atom": 14.7, "density_g_per_cm3": 8.14, "formation_energy_eV_per_atom": -0.277, "band_gap_eV": 0.0, "magnetic_order": "ferromagnetic", "net_spin_moment_μB_per_formula_unit": 1.49, "largest_atomic_spin_moment_μB": 0.39}, "measured": ["Measured at an unlisted temperature: a = 5.013 Å and c = 3.987 Å (Kisi et al., Journal of Alloys and Compounds, 1992; COD 1000025). The relaxed volume is 1.7% larger."], "notes_on_the_results": {"notes": ["Relaxed LaNi₅: space group P6/mmm, 6 atoms in the primitive cell, 14.70 Å³ per atom, 8.14 g/cm³", "Neighbours: La has 18 Ni (6 at 2.91 and 12 at 3.22 Å) and 2 La at 4.01 Å. Ni1 has 9 Ni (6 at 2.48 and 3 at 2.91 Å) and 3 La at 2.91 Å. Ni2 has 8 Ni (4 at 2.48 and 4 at 2.52 Å) and 4 La at 3.22 Å [icosahedron].", "Formation energy: −0.277 eV per atom, from double hcp La (space group P6_3/mmc) and ferromagnetic fcc Ni (space group Fm-3m).", "Magnetism: ferromagnetic, with a net moment of 1.49 μB per formula unit (μ₀M = 0.197 T). The moments within atomic spheres, whose radii are about 0.4 of each atom's shortest bond and so grow with it, are La −0.06, Ni1 0.30, Ni2 0.39 μB. DFT often gives a metal weak moments that the real one lacks, so these may not be real.", "This is the lowest state found from eight collinear starts. On the structure relaxed from parallel spins, rougher runs with fewer k-points give the states these energies in meV per Ni: parallel, 0; no moments, +10.8. With each relaxed and with the full k-points, the best other state lies 9.0 meV per Ni higher.", "Band gap (revPBE): none, so it is a metal. The density of states at the Fermi level, averaged over about 0.1 eV, is 0.84 per eV per atom. Its spin polarisation is 54%, in favour of the minority spin."]}, "run_times": {"this_calculation": ["revPBE single point, 10 runs: from 4 s (6 atoms, 441 k-points, light settings) to 33 s (12 atoms, 245 k-points, spin-polarised, light settings) on 4 vCPUs, summing to 2.5 min.", "revPBE relaxation, 2 runs (6 atoms, 6 steps): 12 s (576 k-points) and 23 s (640 k-points, spin-polarised) on 4 vCPUs (AMD EPYC).", "revPBE single point, 3 runs (6 atoms, 441 k-points, spin-polarised, light settings): 14 to 73 s each on 4 vCPUs, summing to 1.8 min.", "revPBE single point (6 atoms, 441 k-points, spin-polarised, light settings): 18 s on 16 vCPUs (AMD EPYC).", "revPBE single point with band energies (6 atoms, 1,200 k-points, bands at 209 k-points, spin-polarised): 30 s on 4 vCPUs (AMD EPYC).", "Together these used 26 vCPU-minutes."]}}